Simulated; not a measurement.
{"formula": "C16H14CaO8", "space_group": "C2/c", "property": "band gap", "method": {"name": "HSE06, without phonons or spin–orbit coupling, but for the values that name the coupling", "program": "dft", "known_error": "In our tests on crystals other than halides to which it gave 4 to 6 eV, HSE06 missed 14 measured band gaps by 0.4 eV on average, nearly always too narrow, and 28 edges of absorption by as much, either way."}, "notes": ["HSE06's band edges were sought on its k-mesh, at points where the ground state's bands lie at or near their edges, and where its own levels pointed to a narrower gap. So a place that symmetry doesn't fix is usually taken from those bands, and is only rough.", "Coordinates of k are in the reciprocal axes of the conventional cell."], "values": {"band_gap_eV": 4.1, "gap_type": "indirect", "valence_top_at": "zone-boundary point k = (1, 0, 0)", "conduction_bottom_at": "Γ", "least_direct_gap_eV": 4.17, "least_direct_gap_at": "near k = (0, 0.28, 0)", "band_gap_with_spin_orbit_eV": 4.1}, "structure": {"cell": {"a": 18.269, "b": 11.159, "c": 7.776, "beta": 95.66}, "sites": [["Ca", "4e", 0, 0.0509, 0.25], ["H", "8f", 0.0284, 0.3232, 0.0685], ["H", "8f", 0.074, 0.469, 0.6236], ["H", "8f", 0.0866, 0.1716, 0.5242], ["H", "8f", 0.1273, 0.2127, 0.3661], ["H", "8f", 0.1915, 0.4044, 0.5168], ["H", "8f", 0.2137, 0.1344, 0.7644], ["H", "8f", 0.2368, 0.0487, 0.1425], ["C", "8f", 0.0791, 0.353, 0.0206], ["C", "8f", 0.0855, 0.1525, 0.8835], ["C", "8f", 0.1049, 0.469, 0.0513], ["C", "8f", 0.1177, 0.2738, 0.9243], ["C", "8f", 0.1709, 0.5058, 0.992], ["C", "8f", 0.184, 0.3109, 0.863], ["C", "8f", 0.2106, 0.4264, 0.9008], ["C", "8f", 0.229, 0.2298, 0.7679], ["O", "8f", 0.0569, 0.0958, 0.9991], ["O", "8f", 0.0793, 0.1926, 0.4011], ["O", "8f", 0.0868, 0.1122, 0.7318], ["O", "8f", 0.2186, 0.2352, 0.3039]], "relaxed_in": "r²SCAN+rVV10", "starting_structure": "a measured one from the Crystallography Open Database"}, "ground_state": {"method": "r²SCAN+rVV10", "program": "dft", "energy_above_hull_meV_per_atom": 184, "band_gap_eV": 3.13, "magnetic_order": "none"}, "notes_on_the_results": {"notes": ["Spin–orbit coupling doesn't change the gap in r²SCAN on this structure, and so is taken not to change HSE06's.", "The remaining notes are on the crystal's structure and ground state.", "Its volume ends 6% smaller than in the measured structure from which it began. The calculation leaves out thermal and zero-point expansion."]}, "run_times": {"this_property": ["HSE06 single point with band energies (78 atoms, 9 k-points, bands at 7 k-points): 74 s on 16 vCPUs (AMD EPYC).", "r²SCAN single point, 2 runs (78 atoms): 9 s (12 k-points) and 16 s (50 k-points) on 16 vCPUs (AMD EPYC).", "r²SCAN single point with band energies, 2 runs (78 atoms, 12 k-points): 19 s (bands at 25 k-points) and 39 s (bands at 52 k-points) on 16 vCPUs (AMD EPYC).", "r²SCAN+SOC single point with band energies (78 atoms, 12 k-points, with a search for the band edges over many further k-points): 42 s on 16 vCPUs (AMD EPYC).", "Together these used 53 vCPU-minutes.", "Of these, the runs added for a study of the band edges with spin–orbit coupling (methods run: r²SCAN, r²SCAN+SOC) used 33 vCPU-minutes.", "A calculation may also rest on runs that weren't added for it."]}}